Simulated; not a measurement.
{"formula": "Tl3OsBr2Cl6", "space_group": "C2/m", "property": "relaxed structure and formation energy", "method": {"name": "r²SCAN+rVV10", "program": "our DFT code"}, "notes": ["The values with spin–orbit coupling rest on a further run, with no atom moved and the spins started along c. All the others leave it out. In our tests on six compounds, our DFT code and VASP differed by 0.01 eV per atom on average in the coupling's effect on the formation energy.", "The hull is built from a list of measured and predicted phases of these elements, in the same method. Most of those were relaxed by a learned potential and then loosely by DFT, which in a few left the potential's cell as it was.", "In our tests the cohesive energies of 22 transition metals missed by 0.4 eV per atom on average, and a compound carries its elements' errors in proportion.", "Without spin–orbit coupling, which lowers free atoms of Tl, Pb, Bi and Po, the cohesive energy is too high.", "A label such as Tl1 counts that element's sites, in the structure's order.", "The formation energy is relative to hcp Tl, hcp Os, solid Br₂ and Cl₂ molecules.", "Our list of phases has no other structure of this formula, so none was compared.", "Its gap is called direct or indirect in the zone of the magnetic cell, which is twice as large as the crystal's primitive cell and folds its bands.", "Its two gaps alone don't show whether spin–orbit coupling has inverted the bands.", "Without a U, the gap in r²SCAN+rVV10 of a compound with moments on an open d shell can be several times too narrow.", "With spin–orbit coupling a gap in r²SCAN+rVV10 is usually too narrow, unless the bands are inverted, so it needn't be nearer the real one than the gap without.", "The magnetic orders were compared without spin–orbit coupling, which is strong on Os, and can change which is lowest.", "r²SCAN+rVV10 can choose the wrong magnetic order, or give one to a crystal that really has none."], "structure": {"cell": {"a": 15.78, "b": 8.237, "c": 5.496, "beta": 92.98}, "sites": [["Tl", "2a", 0, 0, 0], ["Tl", "4f", 0.25, 0.25, 0.5], ["Os", "2d", 0, 0.5, 0.5], ["Br", "4i", 0.1999, 0, 0.06], ["Cl", "4i", 0.3866, 0, 0.7479], ["Cl", "8j", 0.0691, 0.3007, 0.7298]], "relaxed_in": "r²SCAN+rVV10", "before_relaxation": {"source": "a calculated one from the Alexandria database", "space_group": "C2/m", "cell": {"a": 15.979, "b": 8.591, "c": 5.853, "beta": 91.34}, "sites": [["Tl", "2a", 0, 0, 0], ["Tl", "4f", 0.25, 0.25, 0.5], ["Os", "2d", 0, 0.5, 0.5], ["Br", "4i", 0.1913, 0, 0.1169], ["Cl", "4i", 0.3843, 0, 0.7351], ["Cl", "8j", 0.065, 0.3078, 0.7219]]}}, "values": {"formation_energy_eV_per_atom": -0.84, "energy_above_hull_meV_per_atom": 92, "cohesive_energy_eV_per_atom": 3.05, "band_gap_eV": 0.36, "gap_is_direct": true, "least_direct_gap_eV": 0.36, "density_g_per_cm3": 5.47, "volume_Å3_per_atom": 29.72, "magnetic_order": "antiferromagnetic", "kind_of_order_is_decided_in_this_method": true, "net_moment_μB_per_formula_unit": 0.0, "formation_energy_with_spin_orbit_eV_per_atom": -0.8, "band_gap_with_spin_orbit_eV": 0.22, "dimensions_of_bonding": 3, "is_polar": false, "nearest_neighbours_Å": {"Os–Cl": 2.3, "Tl–Cl": 3.11, "Tl–Br": 3.15}, "neighbours": {"Tl1": "4 Cl at 3.11 Å and 2 Br at 3.15 Å", "Tl2": "4 Cl (2 at 3.21 and 2 at 3.23 Å) and 2 Br at 3.24 Å [2 more Br at 3.82 Å]", "Os": "6 Cl (2 at 2.30 and 4 at 2.31 Å) [OsCl₆ octahedron]", "Br": "3 Tl (1 at 3.15 and 2 at 3.24 Å)", "Cl1": "1 Os at 2.30 Å and 2 Tl at 3.23 Å", "Cl2": "1 Os at 2.31 Å and 2 Tl at 3.11 and 3.21 Å"}, "lowest_mixture_of_other_formulas": [{"formula": "Tl2OsCl6", "space_group": "I4/mmm", "share_of_atoms": 0.75, "formation_energy_eV_per_atom": -1.005, "structure_is_by_analogy": true}, {"formula": "Tl2Br3", "space_group": "C2/c", "share_of_atoms": 0.139, "formation_energy_eV_per_atom": -0.826, "structure_is_from": "the Materials Project"}, {"formula": "TlBr3", "space_group": "C2/m", "share_of_atoms": 0.111, "formation_energy_eV_per_atom": -0.577, "structure_is_by_analogy": true}], "energy_above_that_mixture_meV_per_atom": 92}, "notes_on_the_results": {"notes": ["DFT reaches this structure both by itself and after a learned potential has taken the relaxation's first steps. No distortion of lower symmetry was looked for, except any that an order of spins or orbitals brings, so the crystal may be unstable against one.", "Through its 2 Br and 4 Cl, Tl1 shares corners with 8 Tl (Tl–Br/Cl–Tl 106 to 115°) and 4 Os. Through its 2 Br and 4 Cl, Tl2 shares edges with 2 Tl and 2 Os, and corners with 4 Tl (Tl–Br/Cl–Tl 106 to 115°). Through its 6 Cl, Os shares edges with 4 Tl, and corners with 4 Tl."], "on_the_method": {"known_error": "On compounds with a large volume per atom in our tests, it missed measured formation enthalpies by 0.06 eV per atom and volumes by 1.7% on average. Its competing phases and elements may have used any of our builds. Put on one zero, their energies agreed within 0.13 meV per atom in nine of ten, but about one magnetic run in fifty ended in another state."}}, "run_times": {"relaxation_and_ground_state": ["The learned potential PET-MAD, first guess at the structure, which DFT may not use (12 atoms): 10 s on 4 vCPUs (Intel Xeon).", "Our DFT code, r²SCAN+rVV10 single point, 3 runs (12 atoms): from 24 s to 27 s (both of those: 24 k-points, spin-polarised) on 4 vCPUs (Intel Xeon), summing to 76 s.", "Our DFT code, r²SCAN+rVV10 single point, 11 runs (spin-polarised): from 9 s (12 atoms, 72 k-points, light settings) to 33 s (24 atoms, 30 k-points, light settings) on 16 vCPUs (Intel Xeon), summing to 3.4 min.", "Our DFT code, r²SCAN+rVV10 relaxation, 6 runs (spin-polarised): from 7 s (12 atoms, 24 k-points, 2 steps) to 49 s (24 atoms, 36 k-points, 5 steps) on 16 vCPUs (Intel Xeon), summing to 2.6 min.", "Our DFT code, r²SCAN+rVV10 single point with band energies, 3 runs (24 atoms, spin-polarised): from 20 s (24 k-points, bands at 9 k-points) to 1.8 min (60 k-points, bands at 83 k-points) on 16 vCPUs (Intel Xeon), summing to 2.8 min.", "Our DFT code, r²SCAN+rVV10+SOC single point with band energies, 2 runs (24 atoms, 24 k-points): 58 s (bands at 9 k-points) and 81 s (with a search for the band edges over many further k-points) on 16 vCPUs (Intel Xeon).", "Together these used 3.0 vCPU-hours."]}}